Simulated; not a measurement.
{"formula": "YAsO3", "space_group": "P2_1/m", "property": "Bader charges", "method": {"name": "r²SCAN, with Bader's analysis of the density", "program": "our DFT code", "known_error": "In our tests on over 100 crystals, our DFT code's and VASP's mean charges of an element differed by 0.01 e in the median, and by about 0.3 e at most, in perchlorates, where our DFT code's match a calculation with all the electrons."}, "notes": ["A Bader charge is not an oxidation state: in a salt it's usually smaller, and in an alloy it also counts how the atoms share the space.", "Our own script averages the atoms' charges, and gives any maximum of the density on a bond between two like atoms of a non-metal or metalloid to those atoms.", "The remaining notes are on the crystal's structure and ground state.", "The gap in r²SCAN is typically 20 to 30% too narrow, by our tests."], "caution": "The crystal's structure or ground state is in some doubt; see the notes after the results.", "structure": {"cell": {"a": 4.275, "b": 5.182, "c": 5.86, "beta": 104.65}, "sites": [["Y", "2e", 0.1555, 0.25, 0.3032], ["As", "2e", 0.4148, 0.25, 0.861], ["O", "2e", 0.8343, 0.25, 0.8896], ["O", "4f", 0.2989, 0.5003, 0.652]], "relaxed_in": "r²SCAN", "starting_structure": "a guess, made by putting other elements into another crystal's structure, and relaxing or resizing it with learned potentials"}, "values": {"mean_charges_e": {"Y": 2.29, "As": 1.72, "O": -1.34}, "mean_basin_volumes_Å3": {"Y": 12.7, "As": 11.7, "O": 12.8}}, "ground_state": {"method": "r²SCAN", "program": "our DFT code", "energy_above_hull_meV_per_atom": 88, "magnetic_order": "none"}, "notes_on_the_results": {"notes": ["The remaining notes are on the crystal's structure and ground state.", "Another structure of this formula, one from Alexandria in space group R3m, lies 10 meV per atom below the crystal."]}, "run_times": {"this_property": ["Our DFT code, r²SCAN single point with Bader charges (10 atoms, 300 k-points): 27 s on 4 vCPUs (Intel Xeon)."]}}